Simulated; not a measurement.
{"formula": "LaVO4", "space_group": "I4_1/amd", "property": "point defect", "of": {"defect": "F on O's site"}, "method": {"name": "r²SCAN supercell at one k-point, searched from several starting structures in PBEsol, corrected for its size, and set against HSE06's band edges", "program": "VASP 6.6.1, with our DFT code for the band edges and the permittivity, and pydefect 0.10.1 for the correction", "known_error": "Twenty donors' levels were 0.15 eV from measured ones on average, but the seven deeper than 0.1 eV were 0.4 off and the worst 1.4; formation energies were 0.5 eV off for Schottky and Frenkel pairs, nearly all in halides, and a like calculation of neutral oxygen vacancies was 0.8 eV off."}, "notes": ["Charges from +1 to −1 were calculated, in a supercell of 48 atoms whose images lie 9.9 Å apart. There, at one mean-value k-point, away from Γ, VASP relaxed eight defect structures with PBEsol, and then, with r²SCAN, the best at each charge that the defect held. A relaxation stops, often at its first step in the second functional, once it is predicted to gain under 4 meV more in the first or 8 meV in the second, and that gain is counted. One that runs out of steps may have up to 50 meV left. The size correction (after Kumagai and Oba) uses a static permittivity of 10.5 to 14.9 by axis.", "Only the nearest neighbours are listed, so longer bonds may be left out. In such a compound of V, HSE06's gap may be too wide as well as too narrow, and the levels' depths err with it. The edges' error also passes into the formation energies of charged states, and of those with a shallow or localised carrier.", "The remaining notes are on the crystal's structure and ground state.", "In our tests on thirteen oxides of pentavalent V, the gap in r²SCAN was from 13% narrower than the measured one to 30% wider, and more often wider."], "structure": {"origin_choice": 2, "cell": {"a": 7.468, "c": 6.543}, "sites": [["La", "4a", 0, 0.75, 0.125], ["V", "4b", 0, 0.25, 0.375], ["O", "16h", 0, 0.0731, 0.2088]], "relaxed_in": "r²SCAN", "starting_structure": "a calculated one from the Materials Project"}, "values": {"host_band_gap_eV": 4.58, "stable_charges": [1, 0], "transition_levels": [{"charges": "+1/0", "above_valence_band_eV": 3.43, "below_conduction_band_eV": 1.15}], "formation_energy_with_fermi_level_at_valence_band_top_eV": {"+1": -2.37, "0": 1.06}, "formation_energy_with_fermi_level_in_mid_gap_eV": -0.07, "growth_for_these_energies": {"favours_the_defect": "most", "chemical_potentials_from_elements_at_0_K_eV": {"F": -4.41, "O": -3.31}, "in_equilibrium_with": ["solid LaF₃ from the Materials Project", "solid V₂O₃ from the Materials Project", "solid LaVO₃"]}, "unpaired_electrons": {"+1": 0, "0": 1}, "capture_of_a_carrier": {"charge_before": 0, "captures": "hole", "zero_phonon_line_eV": 3.43, "relaxation_energy_eV": 1.14, "mean_phonon_energy_meV": 81, "huang_rhys_factor": 14.1, "classical_barrier_to_nonradiative_capture_eV": 1.15, "emission_peak_if_radiative_eV": 2.29, "emission_width_at_300_K_eV": 0.75}}, "ground_state": {"method": "r²SCAN", "program": "our DFT code", "energy_above_hull_meV_per_atom": 0, "magnetic_order": "none"}, "notes_on_the_results": {"notes": ["Aligned by the mean electrostatic potential, HSE06's valence-band top lies 0.67 eV below r²SCAN's, and its conduction-band bottom 0.49 eV above r²SCAN's, whose gap is 3.42 eV with the supercell's settings. Unless it is said below, a deep level stays put while those edges move, so its depth changes by that edge's shift.", "At a charge of +1, it has 1 V at 1.83 Å and 2 La at 2.54 to 2.68 Å, where O had 1 V at 1.71 Å and 2 La at 2.47 to 2.55 Å. At a charge of 0, with one unpaired electron and 88% of the atoms' spin on one V, it has 1 V at 1.91 Å and 2 La at 2.51 to 2.61 Å, where O had 1 V at 1.71 Å and 2 La at 2.47 to 2.55 Å.", "At a charge of 0 the defect can capture a hole from the valence-band top, which frees 3.43 eV. The atoms then move, by 1.9 amu^½ Å in mass-weighted distance, and give 1.14 eV to phonons, so the emission peaks at 2.29 eV. Of that relaxation, 0.33 eV is the correction for the cell's size, mostly for the ions' polarisation beyond it. The motion and its forces are only those within the cell. By the forces that set off that motion, the phonons' mean energy is 81 meV, and so the Huang–Rhys factor is 14. That makes the band 0.72 eV wide at half its height in the cold, and 0.75 eV at 300 K. The two states' parabolas cross 1.2 eV up, which is the classical barrier to capture without light. Any error in HSE06's gap passes into these energies. Stiff modes rule the phonons' mean energy, so the Huang–Rhys factor is a lower bound. The hole is taken from its band's edge, though by this method it first traps itself in this crystal, by 0.40 eV, which would lower the zero-phonon line by as much. In our tests in GaN, this method's emission peaks were 0.15 to 0.9 eV too low.", "F₂ and O₂ are taken as no richer than at 1000 K and 1 bar, and all else is at 0 K. With the Fermi level less than 2.37 eV above the valence-band top its energy is below zero, so it would form until it had pushed the Fermi level back."]}, "run_times": {"this_property": ["Our DFT code, r²SCAN single point (12 atoms, 45 k-points): 4 s on 4 vCPUs (AMD EPYC).", "Our DFT code, HSE06 single point with band energies (12 atoms, 3×3×3 k-mesh, bands at 1 k-point): 13 s on 16 vCPUs (AMD EPYC).", "Our DFT code, r²SCAN single point with band energies (12 atoms, 5×5×5 k-mesh, bands at 4 k-points): 5 s on 4 vCPUs (AMD EPYC).", "Our DFT code, r²SCAN DFPT Γ-point phonons, permittivity and Born charges with their ground state (12 atoms, 45 k-points, 45-point k-mesh for the density and further k-points of its own for the field's response): 10 s on 16 vCPUs (AMD EPYC).", "pydefect, finite-size charge corrections, 10 runs: 2 to 3 s each on 4 vCPUs (AMD EPYC), summing to 25 s.", "Its runs, timed or not, include those on the perfect crystal, and any on an element, but not those behind its hull of competing phases."]}}